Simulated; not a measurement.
{"formula": "HgZnSe2", "space_group": "I-42d", "property": "point defect", "of": {"defect": "Ni on Zn's site"}, "method": {"name": "r²SCAN+rVV10 supercell at one k-point, searched from several starting structures in PBEsol, corrected for its size, and set against HSE06's band edges", "program": "VASP 6.6.1, with our DFT code for the band edges and the permittivity, and pydefect 0.10.1 for the correction", "known_error": "Twenty-nine levels of Ti to Cu, nearly all in tetrahedral semiconductors, were 0.2 eV from measured ones on average, but both in gaps of over 3.5 eV were 0.8 too high; formation energies were 0.5 eV off for Schottky and Frenkel pairs, nearly all in halides, and a like calculation of neutral oxygen vacancies was 0.8 eV off."}, "notes": ["Where Ni has a partly filled d or f shell, its levels are less sure, since r²SCAN misplaces such a shell."], "caution": "Some of these results are doubtful; see the notes after them.", "structure": {"cell": {"a": 5.914, "c": 11.631}, "sites": [["Hg", "4a", 0, 0, 0], ["Zn", "4b", 0, 0, 0.5], ["Se", "8d", 0.2815, 0.25, 0.125]], "relaxed_in": "r²SCAN+rVV10", "starting_structure": "a calculated one from the Alexandria database"}, "values": {"host_band_gap_eV": 1.0, "stable_charges": [1, 0], "transition_levels": [{"charges": "+1/0", "above_valence_band_eV": 0.22, "below_conduction_band_eV": 0.78}], "formation_energy_with_fermi_level_at_valence_band_top_eV": {"+1": 0.26, "0": 0.48, "-1": 1.78}, "formation_energy_with_fermi_level_in_mid_gap_eV": 0.48, "growth_for_these_energies": {"favours_the_defect": "most", "chemical_potentials_from_elements_at_0_K_eV": {"Ni": -0.29, "Zn": -1.15}, "in_equilibrium_with": ["the phases into which the crystal would decompose, in its place", "solid HgSe from the Materials Project", "solid ZnSe from the Materials Project", "solid HgNi₂Se₃ (structure by analogy)"]}, "unpaired_electrons": {"+1": 3, "0": 2}, "capture_of_a_carrier": {"charge_before": 1, "captures": "electron", "zero_phonon_line_eV": 0.78, "relaxation_energy_eV": 0.21, "mean_phonon_energy_meV": 18, "huang_rhys_factor": 12.1, "classical_barrier_to_nonradiative_capture_eV": 0.37, "emission_peak_if_radiative_eV": 0.56, "emission_width_at_300_K_eV": 0.25}}, "ground_state": {"method": "r²SCAN+rVV10", "program": "our DFT code", "energy_above_hull_meV_per_atom": 17, "magnetic_order": "none"}, "notes_on_the_results": {"notes": ["Charges from +2 to −2 were calculated, in a supercell of 48 atoms whose images lie 11.0 Å apart. There, at one mean-value k-point, away from Γ, VASP relaxed 24 defect structures with PBEsol, and then, with r²SCAN+rVV10, the best at each charge that the defect held. A relaxation stops, often at its first step in the second functional, once it is predicted to gain under 4 meV more in the first or 8 meV in the second, and that gain is counted. One that runs out of steps may have up to 50 meV left. The size correction (after Kumagai and Oba) uses a static permittivity of 14.5 to 17.3 by axis, from our DFT code's perturbation theory with r²SCAN. That functional gives this crystal a direct gap of only 0.48 eV, so the permittivity is a rough one, from a coarse k-mesh that avoids the points of high symmetry.", "Aligned by the mean electrostatic potential, HSE06's valence-band top lies 0.28 eV below r²SCAN+rVV10's, and its conduction-band bottom 0.29 eV above r²SCAN+rVV10's, whose gap is 0.44 eV with the supercell's settings. These values leave out spin–orbit coupling, which narrows the ground state's gap by 0.08 eV. Unless it is said below, a deep level stays put while those edges move, so its depth changes by that edge's shift.", "No negative state was found to be stable in the gap (though the crossing (0/−1) lies only 0.29 eV inside the conduction band).", "At a charge of 0, with two unpaired electrons and 77% of the atoms' spin on one Ni, it has 4 Se at 2.38 Å, where Zn had 4 Se at 2.44 Å. At a charge of +1, with three unpaired electrons and 56% of the atoms' spin on one Ni, it has 4 Se at 2.35 Å, where Zn had 4 Se at 2.44 Å.", "These energies put the crystal 17 meV per atom above its competing phases of other formulas, which is within the functional's error, so it is taken as level with them, which narrows the chemical potentials' range or fixes them.", "At a charge of +1 the defect can capture an electron from the conduction-band bottom, which frees 0.78 eV. The atoms then move, by 3.5 amu^½ Å in mass-weighted distance, and give 0.21 eV to phonons, so the emission peaks at 0.56 eV. Of that relaxation, 0.08 eV is the correction for the cell's size, mostly for the ions' polarisation beyond it. The motion and its forces are only those within the cell. By the forces that set off that motion, the phonons' mean energy is 18 meV, and so the Huang–Rhys factor is 12. That makes the band 0.14 eV wide at half its height in the cold, and 0.25 eV at 300 K. The two states' parabolas cross 0.37 eV up, which is the classical barrier to capture without light. Any error in HSE06's gap passes into these energies. Stiff modes rule the phonons' mean energy, so the Huang–Rhys factor is a lower bound. This isn't the light of a transition within Ni's own d or f shells, which wasn't calculated. In our tests in GaN, this method's emission peaks were 0.15 to 0.9 eV too low.", "With the Fermi level at the valence-band top, the formation energy is 3.75 eV at a charge of −2. By these runs that charge is never stable, and in a larger cell the defect may not keep it.", "The level (+1/0) lies inside r²SCAN's own valence band, and would leave the gap if it moved with that edge to HSE06's. An electron that might trap itself beside it wasn't sought. Only the nearest neighbours are listed, so longer bonds may be left out.", "The remaining notes are on the crystal's structure and ground state.", "Only estimates put some other structures of this formula higher, so one may still be lower. They rest partly on a stored DFT result in our DFT code's r²SCAN, shifted by a fit to the scale of our DFT code's r²SCAN+rVV10, and partly on a structure that a learned potential relaxed, and DFT didn't.", "In r²SCAN+rVV10, a gap as narrow as this crystal's is often half the real one, or less."]}, "run_times": {"this_property": ["Our DFT code, r²SCAN single point, 2 runs (8 atoms): 8 s (75 k-points) and 15 s (200 k-points) on 4 vCPUs (AMD EPYC).", "Our DFT code, r²SCAN single point with band energies, 2 runs (8 atoms, 147 k-points): 8 s (bands at 3 k-points) and 23 s (bands at 70 k-points) on 4 vCPUs (AMD EPYC).", "Our DFT code, HSE06 single point (8 atoms, 75 k-points): 44 s on 16 vCPUs (Intel Xeon).", "Our DFT code, r²SCAN single point with band energies (8 atoms, 5×5×5 k-mesh, bands at 4 k-points): 14 s on 4 vCPUs (Intel Xeon).", "Our DFT code, r²SCAN DFPT permittivity and Born charges with their ground state (8 atoms, 75 k-points): 23 min on 4 vCPUs (Intel Xeon).", "Our DFT code, r²SCAN DFPT Γ-point phonons with their ground state (8 atoms, 75 k-points): 12 min on 16 vCPUs (Intel Xeon).", "pydefect, finite-size charge corrections, 24 runs: 2 to 5 s each on 4 vCPUs, summing to 61 s.", "Its runs, timed or not, include those on the perfect crystal, and any on an element, but not those behind its hull of competing phases."]}}